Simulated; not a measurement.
{"formula": "La3Pt8Cu", "space_group": "R3m", "property": "optical response and colour of a metal", "method": {"name": "r²SCAN", "program": "dft", "known_error": "In our tests on 21 metals, its reflectance near 633 nm missed the measured one by 4 percentage points in the median, but by 19 to 28 in copper, TiN and AuAl₂, and in an earlier test by 38 in VN."}, "notes": ["The spectrum is that of independent particles, without local fields or spin–orbit coupling. The free electrons' damping isn't calculated, but taken as 0.1 eV. The transitions between bands are smeared by 0.1 eV, and their lifetimes, which would smooth peaks and dips, are left out.", "A reflectance is a flat surface's at normal incidence, and the colour is that of its mirror reflection in daylight. They and ε are means over polarisations. The film is free-standing and has that mean ε, and the sunlight is AM1.5G. The sphere is far smaller than the wavelength, and a value for a range is a mean over photon energy. The dip is the lowest clear local minimum from 390 to 750 nm, and its place is only rough.", "r²SCAN misplaces the f levels of La, so the transitions from or to them are unreliable.", "The lowest plasmon is taken as the first energy at which ε₁ rises through zero with an ε₂ under 2, or under 5 if that zero is sharp. The strongest peak of energy loss can lie far higher. Over 8 eV ε₁ often grazes zero, so the plasmon can be many eV wide, and another zero could have counted. Its energy hasn't been tested against measurement."], "values": {"unscreened_plasma_energy_of_free_electrons_eV": 3.48, "least_unscreened_plasma_energy_over_polarisations_eV": 3.37, "polarisation_of_plasmon_and_onset": "none, as they are those of the mean ε", "lowest_plasmon_eV": 10.94, "interband_onset_eV": null, "reflectance_percent": {"450 nm": 51, "550 nm": 54, "633 nm": 51, "650 nm": 51}, "permittivity_at_633_nm": {"ε1": 3.7, "ε2": 21}, "dip_in_reflectance": {"wavelength_nm": 650, "reflectance_percent": 51}, "interband_ε2": {"0.5 eV": 53, "0.75 eV": 40, "1 eV": 33, "1.25 eV": 33, "1.5 eV": 31, "2 eV": 21, "3 eV": 15, "5 eV": 9.2}, "colour_CIELAB": {"L*": 78, "a*": -4, "b*": 2, "C*": 4}, "sunlight_absorbed_by_an_opaque_piece_percent": 43, "daylight_through_a_10_nm_film_percent": 20, "width_of_hyperbolic_range_eV": 0.0, "absorption_of_a_small_sphere_in_water_um2_per_um3": {"400 to 700 nm": 14, "700 to 1350 nm": 4.7}, "mean_interband_ε2_from_800_to_2500_nm": 37}, "structure": {"cell": {"a": 5.461, "c": 26.795}, "sites": [["La", "3a", 0, 0, 0], ["La", "3a", 0, 0, 0.1303], ["La", "3a", 0, 0, 0.521], ["Pt", "3a", 0, 0, 0.3189], ["Pt", "3a", 0, 0, 0.8198], ["Pt", "9b", 0.1671, 0.8329, 0.4024], ["Pt", "9b", 0.1679, 0.8321, 0.9035], ["Cu", "3a", 0, 0, 0.6512]], "relaxed_in": "r²SCAN", "starting_structure": "a calculated one from the Alexandria database"}, "ground_state": {"method": "r²SCAN", "program": "dft", "energy_above_hull_meV_per_atom": 37, "magnetic_order": "none"}, "notes_on_the_results": {"notes": ["The free electrons' plasma energy is 3.48 eV (3.5 across c and 3.4 along c). The mean ε₁ first rises through zero at 0.85 eV, but with an ε₂ of 36 that is too damped to count as a plasmon. The lowest zero that is sharp, or has little loss, is the plasmon at 10.94 eV.", "The mean ε₂ of the transitions between bands is already over 1 at 0.3 eV, the lowest energy that is looked at, so no onset is given. A clear window, in which it stays under 1 just above the plasmon, is looked for only where the plasmon lies under 5 eV.", "The absorption of a small sphere of it in water has no strong, clear peak between 0.5 and 5 eV, but rises to 55 μm² per μm³ by 5 eV. The sphere's plasmon needs ε₁ near −3.5 and a small ε₂.", "From 2.24 eV to 2.45 eV, ε₁ is negative for one polarisation and positive for another, and that is the widest of several such stretches. But to count as hyperbolic it has to be larger in size than ε₂ in both, and no such range is 0.05 eV wide. Within that stretch it comes nearest at 2.32 eV, where ε is 1.9 + 21i across c and −2.4 + 25i along c."]}, "run_times": {"this_property": ["r²SCAN single point with independent-particle optics (12 atoms, 256 k-points, 242 bands, k·p interpolation between the k-points): 3.5 min on 4 vCPUs (AMD EPYC)."]}}